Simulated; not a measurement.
{"formula": "ThPdIn", "space_group": "P-62m", "property": "electric field gradients and quadrupole couplings", "method": {"name": "r²SCAN", "program": "our DFT code", "known_error": "In our tests on 74 crystals, 83 quadrupole couplings of various elements lay typically 10% from the measured ones, and within 25% four times in five, though small ones can be far off."}, "notes": ["The gradients are for atoms at rest. Vzz is the tensor's principal value of largest size. A coupling is the size of eQVzz/h, for the isotope's tabulated quadrupole moment Q (Stone, IAEA, INDC(NDS)-0833, 2021). A site's number counts its element's sites in the structure's order.", "Spin–orbit coupling is left out, which can move the gradients at and beside Th and In. In our tests it moved some heavy elements' by next to nothing, and Bi's in Bi₂Se₃ by over half.", "We haven't compared a gradient at Th with measurement, so the known error doesn't cover it."], "caution": "Some of these results are doubtful; see the notes after them.", "values": {"sites": {"Th": {"Vzz_1e21_V_per_m2": -11.7, "asymmetry": 0.24, "isotope": "229Th", "quadrupole_coupling_size_MHz": 877, "highest_NQR_line_MHz": 260}, "Pd1": {"Vzz_1e21_V_per_m2": -1.35, "asymmetry": 0.0, "isotope": "105Pd", "quadrupole_coupling_size_MHz": 21.5, "highest_NQR_line_MHz": 6.46}, "Pd2": {"Vzz_1e21_V_per_m2": 13.9, "asymmetry": 0.0, "isotope": "105Pd", "quadrupole_coupling_size_MHz": 222, "highest_NQR_line_MHz": 66.5}, "In": {"Vzz_1e21_V_per_m2": 6.39, "asymmetry": 0.31, "Vzz_axis": "at right angles to c", "isotope": "115In", "quadrupole_coupling_size_MHz": 119, "highest_NQR_line_MHz": 19.7}}}, "structure": {"cell": {"a": 7.576, "c": 4.224}, "sites": [["Th", "3f", 0.416, 0, 0], ["Pd", "1a", 0, 0, 0], ["Pd", "2d", "1/3", "2/3", 0.5], ["In", "3g", 0.7544, 0, 0.5]], "relaxed_in": "r²SCAN", "starting_structure": "a calculated one from the Open Quantum Materials Database"}, "ground_state": {"method": "r²SCAN", "program": "our DFT code", "energy_above_hull_meV_per_atom": 0, "magnetic_order": "none"}, "notes_on_the_results": {"notes": ["By Löwdin's projections, In's p orbital along the axis of Vzz holds 0.71 electrons, and the two across it 0.83 each on average. These counts move charge from anions to cations, so they compare only between sites with like neighbours, and to about 0.03 electron. In our tests an imbalance of under 0.2 electron followed the gradient poorly.", "The gradient at Pd1 and Pd2 is what is left of large parts that cancel. In our repeats of gradients over 0.3 × 10²¹ V/m² that passed our other checks, our DFT code's and VASP's sizes differed by over a quarter at 3 of 36 sites of Pd and 12 of 55 of Pt.", "At Th, Pd1 and Pd2, a coarser mesh of k-points may change the gradient by up to a quarter, or by 0.04 × 10²¹ V/m² where it is small."]}, "run_times": {"this_property": ["Our DFT code, r²SCAN single point with electric field gradients (9 atoms, 2,299 k-points): 26 s on 16 vCPUs (AMD EPYC).", "Our DFT code, r²SCAN single point with electric field gradients (9 atoms, 1,215 k-points): 60 s on 4 vCPUs (AMD EPYC).", "Our DFT code, r²SCAN single point (9 atoms, 588 k-points): 41 s on 4 vCPUs (AMD EPYC).", "Together these used 14 vCPU-minutes."]}}